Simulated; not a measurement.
{"formula": "Li2CdGeS4", "space_group": "Pmn2_1", "property": "relaxed structure and ground state", "method": {"name": "rev-vdW-DF2", "program": "VASP 6.6.1", "in_general": "The crystal is relaxed with density functional theory in VASP, a plane-wave PAW code, using rev-vdW-DF2, a nonlocal van der Waals functional, with spin. DFT starts from a learned potential's guess (PET-MAD or PET-OMat) where that lies near the starting structure, and from the starting structure too where the guess goes far. A few collinear magnetic orders are tried wherever a moment survives, and the relaxation keeps the starting symmetry unless such an order lowers it. All this is at 0 K, for perfectly ordered crystals, without zero-point energy, spin–orbit coupling or a Hubbard U. VASP gives the energies, forces and stresses, and our own optimiser moves the atoms and the cell, with the stress corrected for the finite cutoff."}, "values": {"volume_Å3_per_atom": 21.26, "density_g_per_cm3": 3.19, "formation_energy_eV_per_atom": -0.905, "band_gap_eV": 2.21, "least_direct_gap_eV": 2.21, "magnetic_order": "none"}, "structure": {"cell": {"a": 7.781, "b": 6.823, "c": 6.409}, "sites": [["Li", "4b", 0.2461, 0.1708, 0], ["Cd", "2a", 0, 0.3504, 0.4987], ["Ge", "2a", 0, 0.6739, 1.0005], ["S", "2a", 0, 0.3608, 0.8979], ["S", "2a", 0, 0.6948, 0.3494], ["S", "4b", 0.23, 0.8345, 0.8769]], "relaxed_in": "rev-vdW-DF2", "starting_structure": "a measured one from the Crystallography Open Database", "before_relaxation": {"space_group": "Pmn2_1", "cell": {"a": 7.737, "b": 6.85, "c": 6.369}, "sites": [["Li", "4b", 0.2454, 0.1689, 0], ["Cd", "2a", 0, 0.3525, 0.4947], ["Ge", "2a", 0, 0.6739, 0.9981], ["S", "2a", 0, 0.3659, 0.8947], ["S", "2a", 0, 0.6928, 0.3441], ["S", "4b", 0.2293, 0.8313, 0.8768]]}}, "measured": ["Measured at an unlisted temperature: a = 7.737 Å, b = 6.850 Å and c = 6.369 Å (Lekse et al., Inorganic Chemistry, 2009; COD 4302973). The relaxed volume is 0.8% larger. In the measured cell, the relaxed fractional coordinates put every atom within 0.04 Å of its measured place."], "notes_on_the_results": {"notes": ["Relaxed Li₂CdGeS₄: space group Pmn2_1, 16 atoms in the primitive cell, 21.26 Å³ per atom, 3.19 g/cm³", "Neighbours: Li has 4 S at 2.38 to 2.43 Å [LiS₄ tetrahedron, angles 106 to 112°]. Cd has 4 S (1 at 2.54, 1 at 2.56 and 2 at 2.57 Å) [CdS₄ tetrahedron]. Ge has 4 S at 2.24 Å [GeS₄ tetrahedron]. S1 has 1 Ge at 2.24 Å, 2 Li at 2.40 Å and 1 Cd at 2.56 Å. S2 has 1 Ge at 2.24 Å, 2 Li at 2.38 Å and 1 Cd at 2.54 Å. S3 has 1 Ge at 2.24 Å, 2 Li at 2.42 and 2.43 Å and 1 Cd at 2.57 Å. The shortest Li–Cd distance is 3.82 Å, Li–Li 3.83 Å, Cd–Ge 3.88 Å and Li–Ge 3.89 Å.", "Formation energy: −0.905 eV per atom, from bcc Li (space group Im-3m), hcp Cd (space group P6_3/mmc), Ge (space group Fd-3m) and orthorhombic S₈ (space group Fddd).", "Magnetism: no moments survive from a start with parallel spins.", "Band gap (rev-vdW-DF2): 2.21 eV, direct, at Γ."]}, "run_times": {"this_calculation": ["VASP, rev-vdW-DF2 single point, 2 runs (16 atoms): 35 s (3×3×3 k-mesh, spin-polarised, light settings) and 50 s (72 k-points) on 32 vCPUs.", "The learned potential PET-OMat, finite-difference Hessian to precondition DFT's relaxation (16 atoms): 10 s on 4 vCPUs (AMD EPYC).", "VASP, rev-vdW-DF2 relaxation (16 atoms, 3×3×3 k-mesh, 3 steps): 81 s on 32 vCPUs (AMD EPYC).", "VASP, rev-vdW-DF2 single point with band energies (16 atoms, 36 k-points, bands at 59 k-points): 2.0 min on 32 vCPUs (AMD EPYC).", "Together these used 2.5 vCPU-hours."]}}